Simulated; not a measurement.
{"property": "migration barrier of a dopant or an impurity", "host": "LiTaO3", "host_structure": "rhombohedral", "guest": "Al", "defect": "interstitial Al", "charge": 3, "unpaired_electrons": 0, "choice_of_charge": "A rough first look in r²SCAN tried the charges +3 and +1, and set aside +1, for which it had no lowest form that held its carriers. This one was taken as the only one left. It needn't be the stable one at a given Fermi level.", "definition": "The highest point of the lowest path that was found on which the guest can travel without end in at least one direction, counted from the defect's lowest form (a form is a relaxed local minimum), at a fixed charge and spin. As for diffusion in equilibrium, the path needn't pass through that form, though a guest that starts there has to get out of it first. The guest may take a host atom's site while that atom stays beside it (within 3.3 Å for the lowest form, unless the path has a lower one, and about 4.7 Å on the way, or 0.3 Å more in the larger cell). It leaves out the energy to form the defect, and any trapping at others.", "method": "Plane-wave PAW DFT in our DFT code, on the host's r²SCAN lattice, with the supercell fixed and all atoms free. Forms were relaxed from many starts and joined by climbing-image elastic bands, in r²SCAN at 420 eV, in 80 sites with one mean-value k-point. The search then went on from its low forms and hops in 250 sites with the Γ point. In all it took 103 relaxations and 78 bands in r²SCAN. r²SCAN's barrier is from single points on the deciding structures, at 520 eV with one mean-value k-point. HSE06's adds to each of those the change from r²SCAN to HSE06 in the 80-site cell, where both relaxed the forms and the bands. HSE06 had no search of its own. The barrier has no spin polarisation. Single points at 420 eV, with the searches' k-points, then tested the lowest form and the highest saddle against r²SCAN's triplet and, if that lay under 2.5 eV above, against a start with opposite spins. Warnings about magnetism can come from those. A charged cell has a uniform background, and no correction, which would nearly cancel in a barrier. There is no zero-point, thermal, spin–orbit or added dispersion term.", "known_errors": "Against measured barriers of interstitials, r²SCAN missed 13 in covalent semiconductors, mostly silicon, by 0.11 eV on average (at worst 0.75 too low); 5 of H, Li and He in TiO₂, SnO₂ and In₂O₃ by 0.42 eV on average (at worst 1.15 too low); and 10 loosely measured ones, most in nitrides, by 0.43 eV on average (at worst 1.15 too low). HSE06 did about as well. None was of a halogen or in HfO₂, ZrO₂ or Al₂O₃, and a measured barrier can include trapping or be along a harder direction. The search can miss a lower form or path. A second one, with other random starts and twice the effort, moved 3 of 97 barriers by over 0.1 eV. VASP, on the same structures, came within 0.02 eV of 18 r²SCAN barriers of closed-shell defects in hosts with a gap, on average, and 0.11 at worst.", "migration_barrier_eV": {"r2SCAN": 2.49, "HSE06": 2.39}, "r2SCAN_barrier_is_for_travel": "within the (0 0 1) plane", "directions": {"about": "These are r²SCAN's as relaxed, and those by extent count from form A. Directions and planes are in the conventional cell, and stand for their equivalents, which together may span more dimensions than one path does. All but the lowest had a lighter search, and so are upper bounds.", "r2SCAN_barriers_by_extent_of_travel_eV": {"within the (0 0 1) plane": 2.49, "in all three dimensions": 2.66}, "if_it_never_rests_on_a_host_site": {"r2SCAN_barrier_eV": 2.58, "from_a_form_whose_r2SCAN_energy_is_eV": 0.52, "which_is": "Al between the sites. Nearest to the guest are 6 O at 1.91 to 1.92 Å and 1 Li at 2.26 Å."}}, "path": {"about": "Structures and energies here are r²SCAN's as relaxed, before the final single points, and energies count from form A. A letter stands for all of a form's copies by symmetry, and a hop may be taken either way. Up to five of the lowest forms are listed, with those on the path. Other atoms than those named may lie well off their sites.", "forms": {"A": {"r2SCAN_energy_eV": 0.0, "is": "Al on a site of Li, with a displaced Li atom 3.0 Å from it. Nearest to the guest are 6 O at 1.89 to 2.01 Å."}, "B": {"r2SCAN_energy_eV": 0.43, "is": "Al 0.4 Å from a site of Li, with a displaced Li atom 2.2 Å from it. Nearest to the guest are 6 O at 1.89 to 1.93 Å and 1 Li at 2.21 Å."}, "C": {"r2SCAN_energy_eV": 0.52, "is": "Al between the sites, with a displaced Li atom 3.6 Å from it. Nearest to the guest are 6 O at 1.88 to 2.04 Å."}, "D": {"r2SCAN_energy_eV": 0.52, "is": "Al between the sites. Nearest to the guest are 6 O at 1.91 to 1.92 Å and 1 Li at 2.26 Å."}, "E": {"r2SCAN_energy_eV": 1.34, "is": "Al on a site of Ta, with a displaced Li atom 2.4 Å from it, and a host atom on another element's site. Nearest to the guest are 6 O at 1.82 to 2.13 Å."}, "F": {"r2SCAN_energy_eV": 2.86, "is": "Al between the sites, with a displaced Li atom 2.4 Å from it. Nearest to the guest are 5 O at 1.74 to 1.96 Å."}}, "hops": [{"hop": 1, "between": ["A", "C"], "largest_moves": "Al by 1.6 Å", "r2SCAN_energies_along_it_eV": [0.0, 0.23, 0.8, 1.08, 0.86, 0.56, 0.53, 0.52]}, {"hop": 2, "between": ["C", "D"], "largest_moves": "Li by 2.9 Å", "r2SCAN_energies_along_it_eV": [0.52, 0.53, 0.61, 0.85, 1.09, 1.2, 1.05, 0.67, 0.52]}, {"hop": 3, "between": ["D", "B"], "largest_moves": "Al by 3.0 Å and Li by 1.7 Å", "r2SCAN_energies_along_it_eV": [0.52, 0.62, 0.88, 1.72, 2.13, 2.49, 2.1, 1.6, 0.9, 0.43], "is_the_highest": true}], "a_sequence_of_hops_that_repeats": [1, 2, 3, 3, 2, 1], "at_the_highest_saddle": "Nearest to the guest are 4 O at 1.72 to 1.89 Å."}, "r2SCAN_as_relaxed_by_sites_in_the_supercell_eV": {"80": 2.42, "250": 2.5, "80, for the larger cell's form and saddle": 2.42}, "structures": {"about": "The cells are the host's r²SCAN ones. The atoms are those within 4.5 Å of the guest, in Å from it, as r²SCAN relaxed them. The saddle needn't lie beside the lowest form.", "space_group": "R3c (161)", "conventional_cell_ang": [[5.137, 0.0, 0.0], [-2.568, 4.449, 0.0], [0.0, 0.0, 13.802]], "supercell_ang": [[0.0, 0.0, -13.802], [0.0, 14.829, 4.601], [12.842, 7.414, -4.601]], "lowest_form": ["Al 0.00 0.00 0.00", "O -0.85 1.48 0.80", "O 1.72 0.02 0.80", "O -0.82 -1.51 0.79", "O -1.46 -0.14 -1.33", "O 0.62 1.35 -1.33", "O 0.85 -1.25 -1.33", "Ta 0.00 0.01 -2.88", "Li 0.04 -2.96 -0.52", "Ta -2.62 -1.52 -0.48", "Ta 0.00 3.04 -0.49", "Ta 2.66 -1.49 -0.47", "O 1.61 -2.73 0.83", "O -3.19 -0.06 0.85", "O 1.56 2.83 0.85", "Ta -2.57 1.48 1.81", "Ta 2.57 1.52 1.81", "O -1.64 0.21 3.16", "Ta 0.04 -2.96 2.00", "O 1.01 1.35 3.16", "O 0.69 -1.50 3.19", "Li -2.56 1.49 -2.09", "Li 2.57 1.49 -2.09", "O -1.80 -2.97 -1.45", "O 3.56 -0.14 -1.45", "O -1.63 3.17 -1.46", "Li -2.60 -1.45 2.55", "Li -0.03 -2.98 -2.57", "Li 0.04 3.00 2.55", "Li 2.60 -1.48 2.57", "O 1.66 0.20 -3.74", "O -0.99 1.34 -3.75", "O -0.64 -1.52 -3.78", "Ta 0.00 0.05 4.13", "O -3.43 -2.74 0.86", "O -0.60 -4.36 0.80", "O 4.09 -1.60 0.88", "O -0.65 4.36 0.86"], "highest_saddle": ["Al 0.00 0.00 0.00", "O -0.43 -1.02 -1.32", "O 0.44 0.98 1.36", "O 1.54 0.54 -0.90", "O -1.56 -0.56 0.91", "O -0.39 2.28 -1.02", "O 0.35 -2.29 1.10", "Li 1.49 -0.82 1.94", "Li -1.46 0.77 -2.06", "Ta 1.34 2.41 -0.08", "Ta -1.37 -2.43 -0.16", "Ta -1.38 0.86 2.37", "Ta 1.31 -0.80 -2.54", "O 2.23 -2.06 -1.22", "O -2.30 2.07 1.24", "O -3.21 0.67 -1.12", "O 0.31 0.55 -3.47", "O -0.35 -0.54 3.49", "O 3.25 -0.80 1.20", "O 2.90 2.06 1.12", "O -2.96 -2.07 -1.10", "Li 1.29 2.20 2.92", "O 0.63 3.67 1.19", "Li -1.32 3.68 0.54", "Li -3.88 -0.72 0.43", "Li -1.27 -2.26 3.01", "O -0.60 -3.81 -1.14", "O -2.22 -0.54 -3.44", "O 2.27 0.51 3.42", "O -0.61 2.20 3.52", "O 0.64 -2.29 -3.47", "O -2.18 -3.47 1.23", "Li 1.31 -3.75 -1.81", "O 2.28 3.56 -1.18", "Ta 3.82 -2.22 -0.20", "Ta 1.28 -3.70 2.10", "Ta -3.86 2.20 -0.17", "O -1.90 2.14 -3.42", "Li 3.99 0.74 -1.86", "O 1.88 -2.20 3.39"]}, "warnings_in_any_run_including_those_set_aside": {"cutoff_below_recommended": "The cutoff of 420 eV is below the recommended 500 eV.", "changed_orbitals": "An atom's p, d or f electrons moved to other orbitals or atoms between two SCF runs.", "neb_end_point": "The last end point is at least 0.496 eV higher than another geometry on the same side of the energy maximum, so the barrier from this end point is underestimated.", "lost_moment": "An atom or the cell lost its initial magnetic moment."}, "run_times": ["a first look at one charge, with several r²SCAN relaxations side by side, in our DFT code (81 atoms): 191 s on 16 vCPUs (AMD EPYC).", "a stretch of the search, which is many r²SCAN relaxations and elastic bands, in our DFT code, 2 runs (81 to 251 atoms): 5,215 to 5,889 s each on 16 vCPUs (AMD EPYC).", "r²SCAN single point, in our DFT code, 2 runs (81 atoms): 16 to 21 s each on 16 vCPUs (AMD EPYC).", "r²SCAN single point, at the higher cutoff and on the finer mesh, in our DFT code, 2 runs (251 atoms): 66 s each on 16 vCPUs (AMD EPYC).", "relaxations in r²SCAN and then in HSE06, in our DFT code (81 atoms): 75 s on 16 vCPUs (AMD EPYC).", "elastic bands in r²SCAN and then in HSE06, with their ends' relaxations, in our DFT code (81 atoms): 343 s on 16 vCPUs (AMD EPYC).", "HSE06 single point, in our DFT code (81 atoms): 39 s on 16 vCPUs (AMD EPYC).", "r²SCAN single points that test a closed shell against spin-polarised states, in our DFT code, 3 runs (81 to 251 atoms): 39 to 134 s each on 16 vCPUs (AMD EPYC)."]}